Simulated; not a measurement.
{"formula": "YCuSe2", "space_group": "C2/m", "property": "dielectric response", "method": {"name": "r²SCAN perturbation theory, at 0 K", "program": "dft", "known_error": "In our tests against measurements, in r²SCAN, electronic permittivities over 5, in transition metals' compounds, were typically 16% too high (12 crystals), and static ones under 20 in those compounds were 13% off (10, mostly measured at room temperature)."}, "notes": ["In our tests on crystals that have gaps under 1.5 eV and no Pb or Bi, the electronic permittivity was up to 40% off.", "Our six compounds of Cu had electronic permittivities 15 to 38% too high.", "The indices and the reflectance, at normal incidence, hold well below the gap and above the vibrations, and the polarisability is by Clausius and Mossotti's relation. A single permittivity is a mean over directions, and the single index and the reflectance follow from the mean electronic permittivity. The principal indices are listed lowest first, and the birefringence is their spread.", "Tensors have x along a and y in the plane of a and b, and a Born tensor is that of the atom at its site's listed position, with a row for each direction of the field. An element's sites are numbered in the structure's order.", "The listed frequencies are harmonic, at Γ and transverse, with each degenerate set given once. Stability away from Γ wasn't calculated.", "The remaining notes are on the crystal's structure and ground state.", "r²SCAN puts Cu's and Ag's filled d levels too high, so such a compound's gap is typically 0.6 to 1.1 eV too narrow, and can close."], "caution": "Some of these results are doubtful; see the notes after them.", "values": {"static_permittivity": 14.3, "electronic_permittivity": 8.2, "ionic_permittivity": 6.11, "refractive_index": 2.86, "principal_refractive_indices": [2.809, 2.872, 2.907], "birefringence": 0.098, "reflectance_below_the_gap": 0.233, "electronic_polarisability_Å3_per_formula_unit": 15.6, "static_permittivity_tensor": [[12.2, 0, -1.9], [0, 15.8, 0], [-1.9, 0, 14.9]], "electronic_permittivity_tensor": [[8.21, 0, 0.11], [0, 8.45, 0], [0.11, 0, 7.93]], "born_charges_e": [{"site": "Y", "mean": 3.76, "tensor": [[3.21, 0, -0.52], [0, 4.17, 0], [-0.61, 0, 3.91]]}, {"site": "Cu", "mean": 0.81, "tensor": [[0.85, 0, 0.14], [0, 0.79, 0], [0.16, 0, 0.78]]}, {"site": "Se1", "mean": -2.38, "tensor": [[-2.09, 0, 0.08], [0, -2.1, 0], [-0.07, 0, -2.93]]}, {"site": "Se2", "mean": -2.19, "tensor": [[-1.97, 0, 0.3], [0, -2.85, 0], [0.52, 0, -1.75]]}], "infrared_active_frequencies_cm-1": [89, 109, 119, 148, 161, 174, 183, 185, 208], "permittivity_that_each_adds": [0.05, 0.41, 0.16, 1.47, 2.04, 0.15, 0.95, 0.13, 0.74], "other_optical_frequencies_cm-1": [68, 71, 88, 89, 104, 124, 151, 163, 178, 183, 199, 209], "highest_polar_longitudinal_frequency_cm-1": 236}, "structure": {"cell": {"a": 14.556, "b": 4.07, "c": 7.088, "beta": 117.98}, "sites": [["Y", "4i", 0.2496, 0, 0.255], ["Cu", "4i", 0.0642, 0, 0.4056], ["Se", "4i", 0.1267, 0, 0.7954], ["Se", "4i", 0.3805, 0, 0.7058]], "relaxed_in": "r²SCAN", "starting_structure": "a guess, made by putting other elements into another crystal's structure, and relaxing or resizing it with learned potentials"}, "ground_state": {"method": "r²SCAN", "program": "dft", "energy_above_hull_meV_per_atom": 3, "magnetic_order": "none"}, "notes_on_the_results": {"notes": ["The k-mesh may be coarse for the vibrations. It wasn't refined further, since a small error in their forces would change the static permittivity by under 4%.", "The least direct gap is only 1.48 eV in r²SCAN, whose gaps are usually too narrow, so the electronic permittivity and the figures that grow with it may be too large. In our tests r²SCAN's ε∞ was 7% above measurement in GaAs, but 29% in Cu₂O, whose band edge has d states.", "Of the 6.11 that the ions add to the mean permittivity, 2.04 comes from the vibration at 161 cm⁻¹ (kinetic energy 50% Se and 40% Y), 1.47 from that at 148 cm⁻¹ (49% Se and 49% Y) and 0.95 from that at 183 cm⁻¹ (69% Se and 22% Cu). The lowest vibration that adds 0.1 or more is at 109 cm⁻¹ (60% Cu, 28% Y and 12% Se), and adds 0.41. The polar vibrations' mean frequency, weighted by what each adds and taken over inverse squares, is 157 cm⁻¹.", "The lowest optical vibration's kinetic energy is 48% Cu, 37% Se and 14% Y, and the highest one's 64% Se and 33% Y.", "The structure's symmetry forbids piezoelectricity."]}, "run_times": {"this_property": ["r²SCAN DFPT Γ-point phonons, permittivity and Born charges with their ground state (8 atoms, 135 k-points, further k-points of its own for the field's response): 59 s on 16 vCPUs (AMD EPYC)."]}}